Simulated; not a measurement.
{"series": "Defects on P's site in AlP, at a charge of 0, as scatterers of heat", "what_changes": "the guest", "about": "These values are gathered from the members' own records, and the series may have further members that aren't given here. A pair of members is compared in the methods that have both. The methods disagree on it if two put it in opposite orders, each by more than any stated margin, and it's otherwise too close to tell if one is within that margin. Signs are counted likewise. A percentage is null where the mean size is within the margin. Agreement between methods doesn't show that they're right.", "quantities": [{"quantity": "the thermal resistivity that 1e20 defects per cm³ add at 300 K, in m K/kW", "methods_and_checks": ["Each value is from VASP's force constants in that method, our T-matrix for one defect, and phono3py's Boltzmann equation, with our own sum over the three lowest branches. HSE06 and PBEsol take part of their force constants from r²SCAN, so the three aren't independent. Scattering by free carriers is left out, and for dopants that give them the measured added resistivity is typically four times r²SCAN's. For other impurities r²SCAN's is typically off by a factor of 1.6, either way. Both missed our pass mark of 1.5. Defects nearly always lower the conductivity, so the tally of signs says little here."], "members": [{"member": "H", "note": "In r²SCAN the guest has moved 1.3 Å off the site of the P that it replaces, so it isn't a plain substitution, and is more like an interstitial beside a vacancy.", "r²SCAN": 15.8, "HSE06": 14.8, "PBEsol": 18.4}, {"member": "B", "note": "It's rough in every method, for a reason that its own record gives.", "r²SCAN": 11.6, "HSE06": 16.2, "PBEsol": 15.7}, {"member": "N", "r²SCAN": 4.4, "HSE06": 4.1, "PBEsol": 4.07}, {"member": "F", "note": "In r²SCAN the guest has moved 1.2 Å off the site of the P that it replaces, so it isn't a plain substitution, and is more like an interstitial beside a vacancy.", "r²SCAN": 13.2, "HSE06": 13.1, "PBEsol": 15.6}, {"member": "As", "r²SCAN": 6.27, "HSE06": 6.21, "PBEsol": 6.74}, {"member": "Sb", "r²SCAN": 12.2, "HSE06": 12.0, "PBEsol": 13.3}], "agreement": {"all methods": {"on_each_member's_sign": {"agree": 6, "disagree": 0}, "on_each_pair's_order": {"agree": 12, "disagree": 3}}, "HSE06 against r²SCAN": {"on_each_member's_sign": {"agree": 6, "disagree": 0}, "on_each_pair's_order": {"agree": 12, "disagree": 3}, "mean_difference": 0.49, "mean_absolute_difference_as_percent_of_the_mean_size": 9.9, "mean_absolute_difference_in_changes_between_members_as_percent_of_their_mean_size": 36.8}, "PBEsol against r²SCAN": {"on_each_member's_sign": {"agree": 6, "disagree": 0}, "on_each_pair's_order": {"agree": 13, "disagree": 2}, "mean_difference": 1.72, "mean_absolute_difference_as_percent_of_the_mean_size": 17.3, "mean_absolute_difference_in_changes_between_members_as_percent_of_their_mean_size": 38.1}}}, {"quantity": "the fall in the conductivity, as a mean over directions, at 300 K with 1e20 defects per cm³, in per cent", "methods_and_checks": ["Each value is from VASP's force constants in that method, our T-matrix for one defect, and phono3py's Boltzmann equation, with our own sum over the three lowest branches. HSE06 and PBEsol take part of their force constants from r²SCAN, so the three aren't independent. Scattering by free carriers is left out, and for dopants that give them the measured added resistivity is typically four times r²SCAN's. For other impurities r²SCAN's is typically off by a factor of 1.6, either way. Both missed our pass mark of 1.5. Defects nearly always lower the conductivity, so the tally of signs says little here."], "members": [{"member": "H", "note": "In r²SCAN the guest has moved 1.3 Å off the site of the P that it replaces, so it isn't a plain substitution, and is more like an interstitial beside a vacancy.", "r²SCAN": 63.0, "HSE06": 61.2, "PBEsol": 60.8}, {"member": "B", "note": "It's rough in every method, for a reason that its own record gives.", "r²SCAN": 55.4, "HSE06": 63.4, "PBEsol": 57.0}, {"member": "N", "r²SCAN": 32.1, "HSE06": 30.5, "PBEsol": 25.5}, {"member": "F", "note": "In r²SCAN the guest has moved 1.2 Å off the site of the P that it replaces, so it isn't a plain substitution, and is more like an interstitial beside a vacancy.", "r²SCAN": 58.7, "HSE06": 58.4, "PBEsol": 56.8}, {"member": "As", "r²SCAN": 40.3, "HSE06": 39.9, "PBEsol": 36.2}, {"member": "Sb", "r²SCAN": 56.6, "HSE06": 56.3, "PBEsol": 52.9}], "agreement": {"margin": 1.0, "all methods": {"on_each_member's_sign": {"agree": 6, "disagree": 0}, "on_each_pair's_order": {"agree": 12, "disagree": 3}}, "HSE06 against r²SCAN": {"on_each_member's_sign": {"agree": 6, "disagree": 0}, "on_each_pair's_order": {"agree": 12, "disagree": 3}, "mean_difference": 0.6, "mean_absolute_difference_as_percent_of_the_mean_size": 4.1, "mean_absolute_difference_in_changes_between_members_as_percent_of_their_mean_size": 25.1}, "PBEsol against r²SCAN": {"on_each_member's_sign": {"agree": 6, "disagree": 0}, "on_each_pair's_order": {"agree": 13, "disagree": 1, "too_close_to_tell": 1}, "mean_difference": -2.82, "mean_absolute_difference_as_percent_of_the_mean_size": 6.6, "mean_absolute_difference_in_changes_between_members_as_percent_of_their_mean_size": 23.3}}}, {"quantity": "the guest's mean stiffness against being moved alone, as a change in per cent from that of the atom that it replaces", "methods_and_checks": ["Each value is from VASP's force constants in that method, our T-matrix for one defect, and phono3py's Boltzmann equation, with our own sum over the three lowest branches. HSE06 and PBEsol take part of their force constants from r²SCAN, so the three aren't independent. Scattering by free carriers is left out, and for dopants that give them the measured added resistivity is typically four times r²SCAN's. For other impurities r²SCAN's is typically off by a factor of 1.6, either way. Both missed our pass mark of 1.5."], "members": [{"member": "H", "note": "In r²SCAN the guest has moved 1.3 Å off the site of the P that it replaces, so it isn't a plain substitution, and is more like an interstitial beside a vacancy.", "r²SCAN": -74.0, "HSE06": -76.0, "PBEsol": -74.0}, {"member": "B", "note": "It's rough in every method, for a reason that its own record gives.", "r²SCAN": -45.0, "HSE06": -50.0, "PBEsol": -22.0}, {"member": "N", "r²SCAN": -1.0, "HSE06": 0.0, "PBEsol": 1.0}, {"member": "F", "note": "In r²SCAN the guest has moved 1.2 Å off the site of the P that it replaces, so it isn't a plain substitution, and is more like an interstitial beside a vacancy.", "r²SCAN": -54.0, "HSE06": -57.0, "PBEsol": -58.0}, {"member": "As", "r²SCAN": -3.0, "HSE06": -3.0, "PBEsol": -3.0}, {"member": "Sb", "r²SCAN": -2.0, "HSE06": -2.0, "PBEsol": -4.0}], "agreement": {"margin": 2.0, "all methods": {"on_each_member's_sign": {"agree": 4, "disagree": 0, "too_close_to_tell": 2}, "on_each_pair's_order": {"agree": 12, "disagree": 0, "too_close_to_tell": 3}}, "HSE06 against r²SCAN": {"on_each_member's_sign": {"agree": 4, "disagree": 0, "too_close_to_tell": 2}, "on_each_pair's_order": {"agree": 12, "disagree": 0, "too_close_to_tell": 3}, "mean_difference": -1.5, "mean_absolute_difference_as_percent_of_the_mean_size": 6.1, "mean_absolute_difference_in_changes_between_members_as_percent_of_their_mean_size": 7.3}, "PBEsol against r²SCAN": {"on_each_member's_sign": {"agree": 4, "disagree": 0, "too_close_to_tell": 2}, "on_each_pair's_order": {"agree": 12, "disagree": 0, "too_close_to_tell": 3}, "mean_difference": 3.17, "mean_absolute_difference_as_percent_of_the_mean_size": 17.3, "mean_absolute_difference_in_changes_between_members_as_percent_of_their_mean_size": 26.1}}}]}